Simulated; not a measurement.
{"title": "Mg dissolved in HfN", "series": ["Guests in HfN, between the sites", "Guests in HfN, on the Hf site", "Mg in conducting nitrides, between the sites", "Mg in conducting nitrides, on a metal's site"], "method": "Plane-wave PAW DFT in our DFT code, in a neutral periodic cell of the ideal crystal, of fixed size, at 0 K, with no zero-point energy or spin–orbit coupling. The learned potential PET-OMat-S 1.0 proposed starting structures, and gives none of the values. r²SCAN relaxed them with quicker settings: a 2×2×2 k-mesh, a smearing of 0.2 eV, coarser grids, larger cores for a host's late metals, and plane waves that fade out around 390 eV. r²SCAN's energies are single points at those structures, on a 6×6×6 mesh (interpolated from a coarser one) with that cutoff at 510 eV and a search for lower electronic and magnetic states, and are extrapolated from a smearing of 0.1 eV to none. PBEsol, RPBE and optB86b-vdW gave single points on the coarse mesh, with spin only where r²SCAN has moments and with those structures stretched to each one's own lattice, and take r²SCAN's correction for the mesh.", "definitions": "A solution energy is that of putting one guest atom in the crystal, and is positive where that costs energy. The guest comes from hexagonal close-packed Mg. A removed host atom goes to a reservoir at either of two limits. Each is where the host meets that pure element (hexagonal close-packed Hf; N₂ gas) or, if that comes first, where the other element's vacancies cost nothing. Each method has its own limits, which are named as in r²SCAN. These are outer bounds, which ignore antisites, the host's other compounds and any that the guest would form. A relaxation volume is by how much the defect would swell a free crystal, from the cell's pressure. The strain energy is roughly what that swelling would take off the solution energy, and hasn't been taken off. A route's highest saddle includes the making of any vacancy, and so is its activation energy in equilibrium, along its easiest direction. Routes and sites that aren't listed aren't compared, and may be lower.", "known_errors": "These solution energies haven't been checked against measurements. Interstitials' barriers in compounds haven't been checked against measurements. In compounds, activation energies were on average 51% off the measured ones, and 9 of 10 were too high. That misses our mark for the values. In tests, a final mesh 1.6 times as dense moved 9 solution energies by 0.03 eV on average (0.9% of their size, and 0.06 eV at most). Cells of twice the size moved 15 solution energies by 0.05 eV on average (1.4% of their size, and 0.19 eV at most). VASP in our DFT code's place moved 9 solution energies by 0.01 eV on average (0.3% of their size, and 0.03 eV at most).", "host": {"name": "HfN", "structure": "rock salt", "space_group": "Fm-3m (225)", "r²SCAN lattice constants, Å": [4.526, 4.526, 4.526], "r²SCAN bulk modulus, GPa": 282, "supercell": "128 sites, at least 12.8 Å from their images", "formation energy, eV per atom": {"r²SCAN": -1.88, "PBEsol": -1.88, "RPBE": -1.46, "optB86b-vdW": -1.88}, "r²SCAN mean Bader charges, e": {"Hf": 2.02, "N": -2.02}, "r²SCAN chemical potentials, in eV from the pure elements'": {"Hf-rich (where N vacancies cost nothing)": {"Hf": -0.43, "N": -3.33}, "N-rich (where Hf vacancies cost nothing)": {"Hf": -1.31, "N": -2.44}}}, "sites": {"on the Hf site": {"solution energy, eV": {"against pure Hf": {"r²SCAN": 0.58, "PBEsol": 1.04, "RPBE": 0.64, "optB86b-vdW": 0.84}, "Hf-rich (where N vacancies cost nothing)": {"r²SCAN": 0.15, "PBEsol": 0.69, "RPBE": 0.27, "optB86b-vdW": 0.52}, "N-rich (where Hf vacancies cost nothing)": {"r²SCAN": -0.74, "PBEsol": -1.2, "RPBE": -0.5, "optB86b-vdW": -1.14}}, "agreement": "r²SCAN, PBEsol, RPBE and optB86b-vdW put its value against pure Hf from 0.58 to 1.04 eV, a spread of 79% of r²SCAN's value.", "in r²SCAN": {"guest's nearest atoms' distances, Å": {"N": [2.24, 2.24, 2.24, 2.24, 2.24, 2.24]}, "guest's Bader charge, e": 1.73, "guest's Bader volume, Å³": 4.6, "guest's moment, μB": 0.0, "relaxation volume, Å³": -2.2, "those distances in the perfect crystal, Å": {"N": [2.26, 2.26, 2.26, 2.26, 2.26, 2.26]}, "guest's distance from the site, Å": 0.0, "largest move of a host atom, Å": 0.03, "strain energy of the fixed cell, eV": 0.0, "atoms around the guest (x y z from it, Å)": "N 2.24 0.00 0.00; N 0.00 0.00 2.24; N -2.24 0.00 0.00; N 0.00 0.00 -2.24; N 0.00 -2.24 0.00; N 0.00 2.24 0.00; Hf 2.25 0.00 -2.25; Hf 0.00 2.25 -2.25; Hf -2.25 2.25 0.00; Hf -2.25 0.00 2.25; Hf 2.25 -2.25 0.00; Hf 0.00 -2.25 2.25; Hf 2.25 2.25 0.00; Hf -2.25 0.00 -2.25; Hf 2.25 0.00 2.25; Hf -2.25 -2.25 0.00; Hf 0.00 -2.25 -2.25; Hf 0.00 2.25 2.25"}}, "added, as an interstitial": {"solution energy, eV": {"r²SCAN": 9.73, "PBEsol": 9.78, "RPBE": 9.52, "optB86b-vdW": 9.54}, "agreement": "r²SCAN, PBEsol, RPBE and optB86b-vdW put it from 9.52 to 9.78 eV, a spread of 3% of r²SCAN's value.", "in r²SCAN": {"form": "The guest lies off the sites, 1.95 Å from the nearest.", "guest's nearest atoms' distances, Å": {"N": [1.95, 1.95, 1.95, 1.96], "Hf": [2.36, 2.36, 2.36, 2.36]}, "guest's Bader charge, e": 1.6, "guest's Bader volume, Å³": 3.7, "guest's moment, μB": 0.0, "relaxation volume, Å³": 17.6, "atoms around the guest (x y z from it, Å)": "N 1.12 1.12 -1.14; N -1.14 1.12 1.12; N 1.12 -1.14 1.12; N -1.13 -1.13 -1.13; Hf 1.36 1.36 1.36; Hf -1.37 1.35 -1.37; Hf 1.36 -1.37 -1.37; Hf -1.37 -1.37 1.36", "strain energy of the fixed cell, eV": 0.18}}}, "compared": {"Hf-rich (where N vacancies cost nothing)": {"lowest of these sites": {"r²SCAN": "Hf site", "PBEsol": "Hf site", "RPBE": "Hf site", "optB86b-vdW": "Hf site"}, "each route's highest saddle over the guest on its lowest site, eV": {"as an interstitial": {"r²SCAN": 11.4, "PBEsol": 10.88, "RPBE": 10.86, "optB86b-vdW": 10.79}, "by Hf vacancies": {"r²SCAN": 5.3, "PBEsol": 6.42, "RPBE": 4.85, "optB86b-vdW": 6.08}}, "lowest of these routes": {"r²SCAN": "by Hf vacancies", "PBEsol": "by Hf vacancies", "RPBE": "by Hf vacancies", "optB86b-vdW": "by Hf vacancies"}}, "N-rich (where Hf vacancies cost nothing)": {"lowest of these sites": {"r²SCAN": "Hf site", "PBEsol": "Hf site", "RPBE": "Hf site", "optB86b-vdW": "Hf site"}, "each route's highest saddle over the guest on its lowest site, or in a pair with a vacancy where that lies lower, eV": {"as an interstitial": {"r²SCAN": 12.3, "PBEsol": 12.8, "RPBE": 11.64, "optB86b-vdW": 12.47}, "by Hf vacancies": {"r²SCAN": 4.44, "PBEsol": 4.55, "RPBE": 4.1, "optB86b-vdW": 4.44}}, "such a pair's depth under the lowest site, with its vacancy paid for and with no clusters, eV": {"on Hf sites": {"r²SCAN": 0.02, "PBEsol": 0.02, "RPBE": 0.02, "optB86b-vdW": 0.03}}, "lowest of these routes": {"r²SCAN": "by Hf vacancies", "PBEsol": "by Hf vacancies", "RPBE": "by Hf vacancies", "optB86b-vdW": "by Hf vacancies"}}}, "run_times": ["r²SCAN relaxation of the perfect supercell, in our DFT code (128 atoms): 129 s on 16 vCPUs (AMD EPYC).", "r²SCAN single points at the full cutoff, on the fine mesh with a search for lower electronic states, and on the coarse mesh, in our DFT code, 4 runs (128 to 129 atoms): 49 to 58 s each on one H100.", "single points in PBEsol, RPBE, optB86b-vdW, in our DFT code (128 atoms): 206 s on 8 vCPUs (AMD EPYC).", "relaxations of a reference crystal or molecule in each functional, in our DFT code, 8 runs (2 atoms): 6 to 22 s each on 8 vCPUs (AMD EPYC).", "a search for single sites' forms with the learned potential PET-OMat-S 1.0, which only proposes structures (128 atoms): 50 s on 4 vCPUs (Intel Xeon).", "r²SCAN relaxations of one site, in our DFT code (128 atoms): 139 s on 8 vCPUs (AMD EPYC).", "single points in PBEsol, RPBE, optB86b-vdW, in our DFT code, 2 runs (128 to 129 atoms): 16 to 21 s each on one H100.", "a search for forms and paths with the learned potential PET-OMat-S 1.0, which only proposes structures (129 atoms): 394 s on 8 vCPUs (AMD EPYC).", "a stretch of the search for the lowest path, which is many r²SCAN relaxations and elastic bands, in our DFT code (129 atoms): 86 s on one H100."]}